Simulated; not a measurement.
{"formula": "Sn2O(PO4)2", "space_group": "Pnma", "property": "relaxed structure and formation energy", "method": {"name": "r²SCAN", "program": "dft", "known_error": "On oxides and halides in our tests, it missed measured formation enthalpies by 0.07 eV per atom and volumes by 1% on average. Its competing phases and elements may have used any of our builds. Put on one zero, their energies agreed within 0.13 meV per atom in nine of ten, but about one magnetic run in fifty ended in another state."}, "notes": ["The values with spin–orbit coupling rest on a further run, with no atom moved. All the others leave it out.", "The hull is built from a list of measured and predicted phases of these elements, in the same method. Most of those were relaxed by a learned potential and then loosely by DFT, which in a few left the potential's cell as it was.", "A label such as Sn1 counts that element's sites, in the structure's order.", "The formation energy is relative to grey Sn, black P (measured enthalpies usually start from red P or else from white P, which lies higher) and O₂ molecules.", "Our list of phases has no other structure of this formula, so none was compared.", "The relaxed crystal is itself among the listed phases, one from the Materials Project.", "The gap in r²SCAN is typically 20 to 30% too narrow, by our tests."], "structure": {"cell": {"a": 14.287, "b": 6.517, "c": 7.948}, "sites": [["Sn", "4a", 0, 0, 0], ["Sn", "4c", 0.1233, 0.25, 0.3536], ["P", "4c", 0.306, 0.25, 0.4183], ["P", "4c", 0.4406, 0.25, 0.8507], ["O", "4c", 0.0095, 0.25, 0.5058], ["O", "4c", 0.0408, 0.25, 0.1425], ["O", "4c", 0.2223, 0.25, 0.5424], ["O", "4c", 0.2559, 0.25, 0.2459], ["O", "4c", 0.4977, 0.25, 0.6765], ["O", "8d", 0.1202, 0.5605, 0.3455], ["O", "8d", 0.1332, 0.556, 0.9409]], "relaxed_in": "r²SCAN", "before_relaxation": {"source": "a calculated one from the Materials Project", "space_group": "Pnma", "cell": {"a": 14.451, "b": 6.593, "c": 8.003}, "sites": [["Sn", "4a", 0, 0, 0], ["Sn", "4c", 0.1261, 0.25, 0.3566], ["P", "4c", 0.3113, 0.25, 0.3938], ["P", "4c", 0.4373, 0.25, 0.856], ["O", "4c", 0.0142, 0.25, 0.515], ["O", "4c", 0.0495, 0.25, 0.1371], ["O", "4c", 0.2339, 0.25, 0.5312], ["O", "4c", 0.2544, 0.25, 0.2286], ["O", "4c", 0.4848, 0.25, 0.672], ["O", "8d", 0.1232, 0.5612, 0.3612], ["O", "8d", 0.1274, 0.5552, 0.9048]]}}, "values": {"formation_energy_eV_per_atom": -2.079, "energy_above_hull_meV_per_atom": 74, "cohesive_energy_eV_per_atom": 5.07, "band_gap_eV": 3.29, "gap_is_direct": true, "least_direct_gap_eV": 3.29, "density_g_per_cm3": 3.98, "volume_Å3_per_atom": 14.23, "magnetic_order": "none", "formation_energy_with_spin_orbit_eV_per_atom": -2.075, "band_gap_with_spin_orbit_eV": 3.3, "least_direct_gap_with_spin_orbit_eV": 3.3, "dimensions_of_bonding": 3, "is_polar": false, "nearest_neighbours_Å": {"P–O": 1.51, "Sn–O": 1.99}, "neighbours": {"Sn1": "6 O (2 at 1.99, 2 at 2.07 and 2 at 2.15 Å) [SnO₆ octahedron, angles 76 to 104°]", "Sn2": "6 O at 2.02 to 2.08 Å [SnO₆ octahedron, angles 71 to 101°]", "P1 and P2": "4 O at 1.51 to 1.61 Å", "O1, O3, O4, O6 and O7": "1 P at 1.51 to 1.55 Å and 1 Sn at 1.99 to 2.08 Å (P–O–Sn 93 to 167°)", "O2": "3 Sn (1 at 2.05 and 2 at 2.07 Å)", "O5": "1 P at 1.61 Å and 2 Sn at 2.15 Å"}, "shortest_distances_of_other_pairs_Å": {"Sn–Sn": 3.26}, "lowest_mixture_of_other_formulas": [{"formula": "SnP2O7", "space_group": "P-1", "share_of_atoms": 0.769, "formation_energy_eV_per_atom": -2.238, "structure_is_from": "the Materials Project"}, {"formula": "SnO2", "space_group": "P4_2/mnm", "share_of_atoms": 0.231, "formation_energy_eV_per_atom": -1.869, "structure_is_from": "the Materials Project"}], "energy_above_that_mixture_meV_per_atom": 74}, "notes_on_the_results": {"notes": ["DFT reaches this structure both by itself and after a learned potential has taken the relaxation's first steps. No distortion of lower symmetry was looked for, except any that an order of spins or orbitals brings, so the crystal may be unstable against one.", "Through its 6 O, Sn1 shares edges with 2 Sn, and corners with 2 Sn (Sn–O–Sn 128°) and 4 P. Through its 6 O, Sn2 shares an edge with 1 P, and corners with 2 Sn (Sn–O–Sn 128°) and 3 P. Through its 4 O, P1 shares an edge with 1 Sn, and corners with 2 Sn. Through its 4 O, P2 shares corners with 5 Sn.", "No moments survive from a start with parallel spins.", "The band gap is direct, at Γ."]}, "run_times": {"relaxation_and_ground_state": ["The learned potential PET-MAD, first guess at the structure, which DFT may not use (52 atoms): 25 s on 4 vCPUs (AMD EPYC).", "r²SCAN single point, 4 runs (52 atoms): from 12 s (8 k-points) to 61 s (18 k-points, spin-polarised) on 4 vCPUs (Intel Xeon), summing to 3.0 min.", "r²SCAN relaxation, 2 runs (52 atoms): 31 s (18 k-points, 5 steps) and 50 s (8 k-points, 7 steps) on 4 vCPUs.", "r²SCAN single point with band energies, 2 runs (52 atoms, 18 k-points): 33 s (bands at 4 k-points) and 79 s (bands at 36 k-points) on 4 vCPUs (Intel Xeon).", "r²SCAN+SOC single point with band energies (52 atoms, 8 k-points, bands at 11 k-points): 49 s on 16 vCPUs (AMD EPYC).", "Together these used 39 vCPU-minutes."]}}